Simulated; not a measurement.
{"formula": "CsRbAl2As2O7", "space_group": "Imm2", "property": "spin–orbit splittings at the band edges", "method": {"name": "r²SCAN with spin–orbit coupling", "program": "dft", "known_error": "In our tests on 11 semiconductors with no atom heavier than tellurium, r²SCAN's split-off energies were typically 5% under the measured ones (in Carrier and Wei, arXiv:cond-mat/0403409), while its gaps are usually too narrow, and its spin splittings have had only one test against measurement (Sakano et al., arXiv:1205.3005)."}, "notes": ["The bands, and so the gap, were made self-consistent with spin–orbit coupling, with no atom moved.", "Coordinates of k are in the reciprocal axes of the conventional cell.", "The remaining notes are on the crystal's structure and ground state.", "The gap in r²SCAN is typically 20 to 30% too narrow, by our tests."], "structure": {"cell": {"a": 5.498, "b": 9.81, "c": 8.817}, "sites": [["Cs", "2a", 0, 0, 0], ["Rb", "2b", 0, 0.5, 0.1487], ["Al", "4d", 0, 0.3361, 0.741], ["As", "4d", 0, 0.204, 0.4153], ["O", "2b", 0, 0.5, 0.8128], ["O", "4d", 0, 0.3428, 0.5409], ["O", "8e", 0.2424, 0.2598, 0.2981]], "relaxed_in": "r²SCAN", "starting_structure": "a calculated one from the Open Quantum Materials Database"}, "values": {"r²SCAN_gap_without_the_coupling_eV": 4.13, "r²SCAN_gap_with_the_coupling_eV": 4.13, "valence_top_at": "zone-boundary point k = (0.5, 0, 0.5)", "conduction_bottom_at": "near k = (0.01, 0.02, 0.77)", "valence_spin_splitting_meV": 0, "valence_spin_splitting_coefficient_α_eV_Å": "under 0.05", "conduction_spin_splitting_meV": 1}, "ground_state": {"method": "r²SCAN", "program": "dft", "energy_above_hull_meV_per_atom": 9, "magnetic_order": "none"}, "notes_on_the_results": {"notes": ["Without the coupling, neither edge is a threefold level that lies clear of the other bands, so no split-off energy is given.", "Spins at the valence edge: the band's two branches lie within 1 meV of each other. Near the zone-boundary point k = (0.5, 0, 0.5) they have no splitting that is linear in k, or one with a coefficient under 0.05 eV Å. The fit gives about 0.020, which is too small to be resolved here.", "Spins at the conduction edge: the band's two branches lie within 1 meV of each other. The edge lies 0.164 Å⁻¹ from the zone-boundary point k = (0, 1, 0), where time reversal makes them meet, and 19 meV lower than the band there. That is more than the splitting, so the edge has been moved by something else, and no linear coefficient describes it. Close to that point the band's branches part by 2αk, with α of 0.07 eV Å along [1 0 0], under 0.05 along [0 1 0], and next to nothing at right angles to both, which doesn't count as the edge's."]}, "run_times": {"this_property": ["r²SCAN+SOC single point with band energies (13 atoms, 45 k-points, with a search for the band edges over many further k-points): 44 s on 16 vCPUs (Intel Xeon)."]}}